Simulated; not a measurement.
{"formula": "Ni2GaAl", "space_group": "P4/mmm", "property": "optical response and colour of a metal", "method": {"name": "r²SCAN", "program": "dft", "known_error": "In our tests on 21 metals, its reflectance near 633 nm missed the measured one by 4 percentage points in the median, but by 19 to 28 in copper, TiN and AuAl₂, and in an earlier test by 38 in VN."}, "notes": ["The spectrum is that of independent particles, without local fields or spin–orbit coupling. The free electrons' damping isn't calculated, but taken as 0.1 eV. The transitions between bands are smeared by 0.1 eV, and their lifetimes, which would smooth peaks and dips, are left out.", "A reflectance is a flat surface's at normal incidence, and the colour is that of its mirror reflection in daylight. They and ε are means over polarisations. The film is free-standing and has that mean ε, and the sunlight is AM1.5G. The sphere is far smaller than the wavelength, and a value for a range is a mean over photon energy. The dip is the lowest clear local minimum from 390 to 750 nm, and its place is only rough.", "The lowest plasmon is taken as the first energy at which ε₁ rises through zero with an ε₂ under 2, or under 5 if that zero is sharp. The strongest peak of energy loss can lie far higher. Over 8 eV ε₁ often grazes zero, so the plasmon can be many eV wide, and another zero could have counted. Its energy hasn't been tested against measurement."], "structure": {"cell": {"a": 2.881, "c": 5.697}, "sites": [["Ni", "2g", 0, 0, 0.2508], ["Ga", "1c", 0.5, 0.5, 0], ["Al", "1d", 0.5, 0.5, 0.5]], "relaxed_in": "r²SCAN", "starting_structure": "a calculated one from the Alexandria database"}, "values": {"unscreened_plasma_energy_of_free_electrons_eV": 7.22, "least_unscreened_plasma_energy_over_polarisations_eV": 6.93, "polarisation_of_plasmon_and_onset": "none, as they are those of the mean ε", "lowest_plasmon_eV": 17.88, "interband_onset_eV": null, "reflectance_percent": {"450 nm": 47, "550 nm": 36, "633 nm": 34, "650 nm": 34}, "permittivity_at_633_nm": {"ε1": 1.3, "ε2": 7.3}, "dip_in_reflectance": {"wavelength_nm": 620, "reflectance_percent": 33}, "interband_ε2": {"0.5 eV": 9.2, "0.75 eV": 3.4, "1 eV": 2.0, "1.25 eV": 3.7, "1.5 eV": 4.3, "2 eV": 7.0, "3 eV": 10, "5 eV": 7.4}, "colour_CIELAB": {"L*": 67, "a*": -1, "b*": -10, "C*": 10}, "sunlight_absorbed_by_an_opaque_piece_percent": 38, "daylight_through_a_10_nm_film_percent": 41, "width_of_hyperbolic_range_eV": 0.0, "absorption_of_a_small_sphere_in_water_um2_per_um3": {"400 to 700 nm": 20, "700 to 1350 nm": 10}, "mean_interband_ε2_from_800_to_2500_nm": 3.9}, "ground_state": {"method": "r²SCAN", "program": "dft", "energy_above_hull_meV_per_atom": 17, "magnetic_order": "none"}, "notes_on_the_results": {"notes": ["The free electrons' plasma energy is 7.22 eV (7.4 across c and 6.9 along c). The mean ε₁ first rises through zero at 1.88 eV, but with an ε₂ of 6.7 that is too damped to count as a plasmon. The lowest zero that is sharp, or has little loss, is the plasmon at 17.88 eV.", "Up to 8 eV, the mean ε₂ of the transitions between bands has local peaks of 14 at 2.6 eV, 19 at 4.5 eV and 14 at 5.8 eV. It is already over 1 at 0.3 eV, the lowest energy that is looked at, so no onset is given. A clear window, in which it stays under 1 just above the plasmon, is looked for only where the plasmon lies under 5 eV.", "Between 0.5 and 5 eV, a small sphere of it in water absorbs with its most prominent peak at 4.88 eV, where its cross-section for each volume is 56 μm² per μm³ and ε is −0.12 + 7.4i for the polarisation that absorbs most. The sphere's plasmon needs ε₁ near −3.5 and a small ε₂.", "From 2.68 eV to 2.88 eV, ε₁ is negative for one polarisation and positive for another, and that is the widest of several such stretches. But to count as hyperbolic it has to be larger in size than ε₂ in both, and no such range is 0.05 eV wide. Within that stretch it comes nearest at 2.78 eV, where ε is −0.72 + 12i across c and 0.87 + 14i along c."]}, "run_times": {"this_property": ["r²SCAN single point with independent-particle optics (4 atoms, 1,210 k-points, 605-point k-mesh for the optics, 54 bands, k·p interpolation between the k-points): 33 s on 4 vCPUs (AMD EPYC)."]}}